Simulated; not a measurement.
{"material": "amorphous SiO₂/largely crystalline HfO₂ with an oxide layer of Nb, at 10.9×10¹⁴ cations/cm²", "family": "thinner and thicker dipole layers between amorphous silica and largely crystalline hafnia", "design": {"dopant": "Nb", "codopant": null, "share": 50, "cations": 12}, "added_cations_1e14_per_cm2": {"Nb": 10.88}, "method": "Learned potentials made this structure. NEP89 quenched the two films, and PET-MAD relaxed them, and then, with every mass set to 25 u, melted the middle of the stack at 5000 K, held it at 3200 K for 4.5 ps, cooled it to 1400 K in 9 ps and then to 100 K, and relaxed it. r²SCAN at 500 eV (PAW, Γ point, dipole correction) then relaxed it for up to 12 steps, towards 0.12 eV/Å. Atoms tagged 0 stayed where the potentials put them, and those tagged 2 moved as one body. The undoped stacks' and crystalline oxides' values were calculated beforehand in the DFT code, with the same PAW files. A threshold shift is the vacuum step of a blank, which is the same stack with a layer of HfO₂, less this stack's. The blank's layer has as many cations as this one. What HSE06 adds to the blank is taken from a blank with eight. No cell was tested for whether bonds still join the silica to the hafnia.", "check_against_measurements": "At this dose the method failed its check. With La, Al and Y, mean shifts from the blank were 0.37 V off, where predicting no shift gives 0.29, though the three came out in the measured order. From the stack with no layer, which wasn't the check's zero, they were 0.20 V off. The measured values were interpolated or scaled from other doses, and the other elements and quantities are unchecked at this one. No measured shift was compared for Nb.", "limits": "There is no silicon channel, gate metal or fixed charge, and the layer was put at the interface by hand. The potentials have no explicit long-range electrostatics. PET-MAD's energies favour large dipoles more than r²SCAN's do, so it probably exaggerates differences between layers. The slab's free faces can set its gap. The melt's height is fixed by an assumed volume for each oxide, which the added thickness mostly repeats.", "note": "This is one small glass. Its step scatters from glass to glass by 0.6 to 1.2 V, depending on the layer, so only the mean of many is a prediction. A state's shares are as the DFT code divides it among the atoms, and another division would give other shares.", "zero_of_the_shifts": "The blank only adds HfO₂ to HfO₂, which should shift nothing, yet its vacuum step lies 0.41 ± 0.05 V from that of the stack with no layer, for an unknown cause. So the zero of these shifts is unsure by about that much, and those from the blank were mostly more negative than the measured ones.", "threshold_shift_of_all_cells_V": {"mean": -0.447, "standard_error": 0.063, "cells": 127, "mean_from_the_stack_with_no_layer": -0.03}, "r2SCAN": {"vacuum_step_hafnia_less_silica_eV": -1.863, "slab_gap_eV": 2.999, "highest_filled_state_shares": {"O": 0.96, "Si": 0.0, "Hf": 0.04, "Nb": 0.0}, "lowest_empty_state_shares": {"O": 0.32, "Si": 0.0, "Hf": 0.03, "Nb": 0.65}, "threshold_shift_V": 0.765, "largest_force_left_eV_per_angstrom": 0.104, "dopants": {"Nb": {"effective_coordination_number": 5.05, "oxygen_bond_angstrom": 1.936, "share_of_its_oxygens_on_Si": 0.27, "share_of_its_oxygens_on_Hf": 0.43}}, "Si_O_Si_bridges": 42, "oxygens_on_one_Si": 12, "O_O_bonds": 0}, "structure_from_the_learned_potentials": {"cell_angstrom": [10.5, 10.5, 32.0], "elements": "O O Si O Si Si Si O O O O Si O O O O O O O Si O Si O Si O Si Si O O Si O Si O O O O O Si O O Si O Si Si O O Si O O O O Si Si O O O Si O Si O O O O O O O O Si O Si Si O O O O O Hf O O Hf Hf Hf O O Hf O O O O O Hf O O Hf Hf Hf Hf O O O O O Hf O Hf O O O Hf O O O O O O O Hf Hf Hf Hf Hf O Hf Hf O O O O O O Hf O O Hf O O O Hf O O Hf O O O O O Nb O O O O O O Nb O O Nb O O Nb O O O O O Nb O O Nb Nb O O O O Nb O O O O O Nb O Nb Nb O Nb", "tags": "101011100100100101101010100100100100001110111010000001001110011101100010112121111111211222211212121111211221211222221111112121111111211112211111111111111111111111111111111111111111111111", "positions_angstrom": [[3.638, 1.542, 10.222], [4.858, 1.587, 7.764], [5.055, 6.993, 9.636], [4.294, 5.002, 6.842], [0.744, 3.303, 11.549], [3.552, 2.692, 11.411], [1.516, 8.022, 14.17], [9.667, 4.363, 6.247], [8.791, 8.791, 8.39], [2.237, 3.608, 11.079], [9.619, 6.216, 7.91], [8.195, 3.984, 6.868], [4.608, 6.217, 10.973], [8.882, 0.385, 5.296], [7.023, 5.058, 6.511], [10.222, 3.669, 10.346], [2.601, 3.229, 6.031], [7.704, 7.899, 11.563], [7.925, 2.556, 10.83], [2.325, 1.642, 6.132], [0.499, 5.887, 17.607], [7.65, 1.052, 6.141], [0.96, 7.757, 15.669], [9.894, 7.629, 8.647], [5.742, 9.225, 12.833], [5.708, 5.776, 7.099], [1.197, 8.036, 6.371], [0.701, 1.739, 12.005], [0.794, 8.129, 7.968], [0.125, 5.529, 6.816], [5.653, 8.399, 10.181], [8.999, 10.402, 8.396], [2.305, 1.253, 7.735], [0.654, 9.105, 13.293], [0.942, 1.291, 5.389], [7.701, 0.554, 7.693], [5.988, 5.991, 8.687], [3.509, 1.893, 8.642], [6.934, 0.002, 10.919], [7.337, 10.418, 14.575], [4.861, 5.095, 12.11], [0.524, 9.231, 5.518], [6.515, 9.004, 11.404], [5.81, 10.008, 14.265], [9.404, 3.686, 17.493], [8.339, 3.732, 8.464], [0.089, 5.618, 13.464], [3.242, 3.494, 8.651], [4.696, 9.592, 7.208], [5.389, 7.23, 6.438], [7.774, 2.646, 6.089], [4.857, 0.524, 6.506], [4.173, 8.086, 7.115], [8.161, 5.302, 10.618], [3.883, 7.493, 8.609], [3.593, 0.827, 5.523], [8.625, 3.833, 10.058], [8.957, 0.536, 12.4], [8.751, 6.703, 11.244], [1.544, 5.079, 7.476], [6.196, 0.616, 5.608], [4.828, 0.75, 14.528], [4.854, 3.667, 11.344], [9.888, 7.306, 10.234], [0.556, 6.672, 5.75], [9.259, 0.511, 9.848], [6.467, 4.977, 17.059], [10.387, 0.167, 5.876], [2.803, 8.039, 6.255], [2.924, 4.26, 7.246], [8.233, 0.963, 11.021], [10.269, 0.291, 7.486], [5.035, 2.749, 23.356], [8.433, 0.994, 23.922], [6.033, 4.492, 24.881], [5.901, 1.263, 20.697], [1.758, 6.238, 25.858], [5.007, 6.156, 23.354], [0.518, 1.274, 22.037], [1.564, 6.222, 21.851], [4.993, 6.453, 21.245], [6.894, 0.695, 18.691], [3.777, 6.676, 19.502], [8.378, 8.043, 23.884], [9.443, 0.99, 25.635], [9.798, 0.208, 17.607], [5.482, 7.397, 17.466], [6.032, 0.991, 24.888], [8.229, 2.739, 25.982], [3.088, 7.99, 25.819], [6.921, 6.244, 24.262], [4.898, 1.031, 18.317], [2.987, 2.132, 19.851], [1.758, 9.735, 25.861], [3.962, 7.984, 23.986], [6.922, 2.741, 24.263], [1.85, 2.76, 21.577], [8.227, 6.234, 25.978], [0.534, 4.308, 22.231], [2.268, 3.484, 15.168], [6.391, 6.558, 19.582], [8.596, 0.64, 19.887], [9.445, 4.49, 25.623], [10.073, 9.53, 21.513], [4.88, 2.744, 19.65], [3.084, 0.988, 25.809], [0.007, 2.732, 24.919], [2.834, 1.165, 16.647], [6.922, 9.742, 24.266], [8.394, 4.524, 23.958], [2.461, 6.258, 23.971], [8.227, 9.736, 25.988], [0.006, 6.237, 24.922], [0.006, 9.736, 24.931], [6.031, 7.992, 24.889], [0.718, 4.485, 26.695], [3.94, 4.431, 23.945], [3.959, 1.08, 23.965], [5.303, 9.906, 21.187], [9.045, 4.678, 22.012], [3.026, 0.395, 18.478], [7.448, 9.575, 17.432], [9.444, 7.99, 25.631], [1.85, 7.182, 18.685], [3.086, 4.492, 25.807], [10.047, 6.665, 22.03], [1.2, 0.044, 19.609], [2.448, 9.577, 23.872], [7.516, 9.942, 22.251], [6.166, 9.406, 19.461], [8.448, 8.0, 21.788], [4.952, 9.806, 23.323], [0.718, 0.99, 26.704], [8.989, 0.941, 21.886], [7.488, 6.097, 22.234], [3.102, 4.592, 22.003], [5.205, 4.624, 20.244], [1.757, 2.737, 25.856], [0.717, 7.984, 26.703], [3.504, 9.819, 20.325], [1.738, 9.903, 21.567], [3.036, 1.016, 22.172], [7.538, 1.48, 16.804], [2.54, 2.78, 23.965], [3.247, 6.157, 16.874], [1.849, 0.66, 14.243], [10.023, 9.738, 19.162], [5.401, 9.037, 15.515], [6.093, 8.053, 21.67], [1.381, 5.544, 19.894], [6.792, 2.844, 18.72], [9.01, 4.931, 19.98], [10.2, 5.5, 15.032], [7.12, 7.892, 18.439], [7.619, 3.744, 15.162], [1.398, 6.591, 13.4], [4.044, 7.97, 16.165], [3.05, 8.835, 17.607], [6.235, 5.311, 12.975], [0.153, 0.458, 13.299], [8.146, 2.811, 22.125], [4.202, 3.926, 18.036], [4.867, 3.745, 15.193], [4.978, 6.406, 15.127], [3.064, 8.347, 14.516], [10.438, 4.46, 18.972], [7.932, 6.562, 15.155], [0.201, 8.313, 18.142], [7.642, 3.379, 17.028], [6.632, 5.387, 14.869], [3.432, 2.18, 12.916], [1.47, 7.983, 20.555], [9.405, 6.345, 12.664], [8.449, 6.868, 17.619], [4.943, 5.561, 18.356], [3.378, 7.577, 22.056], [9.844, 0.967, 14.895], [9.214, 8.703, 15.687], [3.631, 5.152, 13.203], [8.577, 8.367, 19.783], [9.824, 6.91, 16.263], [0.357, 4.165, 12.861], [3.197, 1.721, 14.833], [3.502, 4.876, 15.079], [0.574, 3.014, 19.87], [8.635, 10.413, 15.962]]}, "structure_after_r2SCAN": {"cell_angstrom": [10.5, 10.5, 32.0], "elements": "O O Si O Si Si Si O O O O Si O O O O O O O Si O Si O Si O Si Si O O Si O Si O O O O O Si O O Si O Si Si O O Si O O O O Si Si O O O Si O Si O O O O O O O O Si O Si Si O O O O O Hf O O Hf Hf Hf O O Hf O O O O O Hf O O Hf Hf Hf Hf O O O O O Hf O Hf O O O Hf O O O O O O O Hf Hf Hf Hf Hf O Hf Hf O O O O O O Hf O O Hf O O O Hf O O Hf O O O O O Nb O O O O O O Nb O O Nb O O Nb O O O O O Nb O O Nb Nb O O O O Nb O O O O O Nb O Nb Nb O Nb", "tags": "101011100100100101101010100100100100001110111010000001001110011101100010112121111111211222211212121111211221211222221111112121111111211112211111111111111111111111111111111111111111111111", "positions_angstrom": [[3.636, 1.508, 10.209], [4.858, 1.587, 7.764], [5.054, 6.982, 9.623], [4.294, 5.002, 6.842], [0.759, 3.189, 11.489], [3.564, 2.668, 11.373], [1.558, 7.855, 14.027], [9.667, 4.363, 6.247], [8.791, 8.791, 8.39], [2.246, 3.582, 11.065], [9.619, 6.216, 7.91], [8.195, 3.984, 6.868], [4.591, 6.198, 10.949], [8.882, 0.385, 5.296], [7.023, 5.058, 6.511], [10.232, 3.566, 10.299], [2.601, 3.229, 6.031], [7.723, 7.835, 11.573], [7.929, 2.516, 10.844], [2.325, 1.642, 6.132], [0.533, 5.77, 17.507], [7.65, 1.052, 6.141], [0.994, 7.62, 15.527], [9.894, 7.629, 8.647], [5.757, 9.162, 12.811], [5.708, 5.776, 7.099], [1.197, 8.036, 6.371], [0.801, 1.604, 11.89], [0.794, 8.129, 7.968], [0.125, 5.529, 6.816], [5.686, 8.366, 10.17], [8.999, 10.402, 8.396], [2.305, 1.253, 7.735], [0.736, 8.955, 13.139], [0.942, 1.291, 5.389], [7.701, 0.554, 7.693], [5.988, 5.991, 8.687], [3.509, 1.893, 8.642], [6.978, -0.051, 10.933], [7.398, 10.304, 14.518], [4.879, 5.053, 12.049], [0.524, 9.231, 5.518], [6.549, 8.95, 11.396], [5.853, 9.956, 14.229], [9.402, 3.596, 17.347], [8.339, 3.732, 8.464], [0.105, 5.464, 13.398], [3.242, 3.494, 8.651], [4.696, 9.592, 7.208], [5.389, 7.23, 6.438], [7.774, 2.646, 6.089], [4.857, 0.524, 6.506], [4.173, 8.086, 7.115], [8.192, 5.255, 10.604], [3.883, 7.493, 8.609], [3.593, 0.827, 5.523], [8.635, 3.781, 10.05], [9.022, 0.466, 12.381], [8.776, 6.653, 11.228], [1.544, 5.079, 7.476], [6.196, 0.616, 5.608], [4.92, 0.735, 14.474], [4.872, 3.633, 11.271], [9.899, 7.294, 10.23], [0.556, 6.672, 5.75], [9.276, 0.507, 9.841], [6.492, 4.863, 16.968], [10.387, 0.167, 5.876], [2.803, 8.039, 6.255], [2.924, 4.26, 7.246], [8.26, 0.926, 11.031], [10.269, 0.291, 7.486], [4.982, 2.597, 23.227], [8.37, 0.85, 23.793], [5.971, 4.337, 24.752], [5.908, 1.129, 20.588], [1.696, 6.083, 25.728], [4.956, 5.996, 23.236], [0.477, 1.15, 21.907], [1.519, 6.06, 21.736], [4.988, 6.308, 21.132], [6.9, 0.557, 18.56], [3.779, 6.534, 19.396], [8.313, 7.894, 23.76], [9.381, 0.835, 25.506], [9.859, 0.098, 17.518], [5.503, 7.282, 17.349], [5.969, 0.837, 24.759], [8.167, 2.584, 25.853], [3.026, 7.835, 25.69], [6.859, 6.089, 24.133], [4.893, 0.874, 18.229], [2.997, 1.998, 19.731], [1.696, 9.581, 25.732], [3.909, 7.834, 23.856], [6.86, 2.586, 24.134], [1.821, 2.611, 21.437], [8.165, 6.079, 25.849], [0.492, 4.154, 22.109], [2.282, 3.379, 15.098], [6.395, 6.429, 19.478], [8.586, 0.488, 19.766], [9.383, 4.335, 25.493], [10.043, 9.392, 21.418], [4.892, 2.609, 19.546], [3.022, 0.833, 25.679], [-0.056, 2.577, 24.79], [2.843, 1.049, 16.555], [6.859, 9.587, 24.137], [8.331, 4.36, 23.828], [2.406, 6.094, 23.845], [8.165, 9.581, 25.859], [-0.056, 6.082, 24.793], [-0.057, 9.581, 24.801], [5.969, 7.837, 24.76], [0.656, 4.33, 26.566], [3.879, 4.28, 23.822], [3.904, 0.936, 23.844], [5.309, 9.774, 21.066], [9.006, 4.528, 21.881], [3.013, 0.267, 18.386], [7.527, 9.44, 17.348], [9.381, 7.835, 25.502], [1.856, 7.054, 18.584], [3.024, 4.337, 25.678], [10.004, 6.511, 21.928], [1.192, -0.1, 19.525], [2.388, 9.424, 23.743], [7.475, 9.801, 22.126], [6.179, 9.26, 19.352], [8.42, 7.854, 21.669], [4.895, 9.66, 23.192], [0.656, 0.835, 26.575], [8.953, 0.799, 21.764], [7.444, 5.938, 22.113], [3.065, 4.419, 21.874], [5.219, 4.491, 20.13], [1.695, 2.582, 25.726], [0.655, 7.829, 26.573], [3.503, 9.668, 20.225], [1.727, 9.75, 21.462], [2.998, 0.874, 22.042], [7.602, 1.342, 16.696], [2.489, 2.622, 23.85], [3.283, 6.036, 16.804], [1.968, 0.495, 14.109], [10.021, 9.582, 19.062], [5.388, 8.999, 15.474], [6.069, 7.91, 21.579], [1.377, 5.405, 19.787], [6.78, 2.697, 18.588], [9.008, 4.788, 19.85], [10.226, 5.358, 14.967], [7.122, 7.766, 18.314], [7.607, 3.622, 15.052], [1.43, 6.407, 13.293], [4.054, 7.862, 16.049], [3.051, 8.697, 17.505], [6.267, 5.245, 12.892], [0.262, 0.318, 13.189], [8.118, 2.663, 21.977], [4.234, 3.79, 17.918], [4.878, 3.638, 15.126], [5.002, 6.3, 15.055], [3.114, 8.161, 14.376], [10.443, 4.328, 18.838], [7.97, 6.444, 15.063], [0.228, 8.191, 18.006], [7.646, 3.25, 16.911], [6.656, 5.286, 14.781], [3.465, 2.154, 12.875], [1.432, 7.842, 20.443], [9.443, 6.254, 12.629], [8.475, 6.737, 17.521], [4.948, 5.438, 18.252], [3.341, 7.407, 21.938], [9.973, 0.824, 14.806], [9.268, 8.588, 15.587], [3.67, 5.08, 13.154], [8.592, 8.217, 19.676], [9.847, 6.792, 16.165], [0.317, 3.992, 12.823], [3.239, 1.632, 14.761], [3.515, 4.766, 15.016], [0.583, 2.876, 19.715], [8.74, 10.316, 15.867]]}, "run_times": ["melt and quench of 2 cells with the learned potential PET-MAD, 64 runs (186 atoms): 3,165 to 6,610 s each on 4 vCPUs (AMD EPYC, Intel Xeon).", "r²SCAN relaxation, 128 runs (186 atoms): 113 to 1,153 s each on 16 vCPUs (AMD EPYC, Intel Xeon).", "HSE06 single point, 4 runs (186 atoms): 591 to 1,228 s each on 16 vCPUs (AMD EPYC, Intel Xeon)."]}